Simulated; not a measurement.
{"formula": "VCo2Ir", "space_group": "P4/mmm", "property": "magnetic ordering temperature, exchange couplings and magnons", "method": {"name": "r²SCAN linear response, with a classical Monte Carlo", "program": "The DFT code and UppASD 6.0.2"}, "notes": ["The spins are turned slightly, with all the electrons free to relax, and the energy is mapped on E = −Σ J e·e over pairs of unit vectors, so a positive J favours parallel spins.", "The Curie–Weiss temperature is much rougher than an ordering temperature, and can have the wrong sign where couplings compete.", "A coupling's neighbours are the number of such pairs that an atom of its first site has, on average.", "The values leave out spin–orbit coupling.", "The remaining notes are on the crystal's structure and ground state.", "r²SCAN puts the magnetic metals Cr, Fe and Co too low in energy beside many of their compounds, so one that has been made can seem unstable, most of all where that element is among its competing phases.", "r²SCAN can give a metal moments that are too large, or that the real one lacks, and can choose the wrong order."], "caution": "Some of these results are doubtful; see the notes after them.", "structure": {"cell": {"a": 3.624, "c": 3.666}, "sites": [["V", "1a", 0, 0, 0], ["Co", "2e", 0, 0.5, 0.5], ["Ir", "1c", 0.5, 0.5, 0]], "relaxed_in": "r²SCAN", "starting_structure": "a calculated one from the Alexandria database"}, "values": {"curie_temperature_K": 690, "mean_field_temperature_K": 862, "curie_weiss_temperature_K": -758, "model_keeps_the_order": true, "magnon_bandwidth_meV": 735, "mean_spins_with_what_they_induce_μB": {"V": 0.82, "Co": 1.27}, "chief_couplings": [{"pair": "Co–Co", "distance_Å": 2.56, "neighbours": 4, "spins": "parallel", "J_meV": 17.5}, {"pair": "Co–Co", "distance_Å": 3.62, "neighbours": 2, "spins": "parallel", "J_meV": -8.0}, {"pair": "Co–Co", "distance_Å": 3.62, "neighbours": 2, "spins": "parallel", "J_meV": 6.3}, {"pair": "Co–Co", "distance_Å": 3.67, "neighbours": 2, "spins": "parallel", "J_meV": 9.0}, {"pair": "Co–Co", "distance_Å": 5.15, "neighbours": 4, "spins": "parallel", "J_meV": -9.9}, {"pair": "Co–Co", "distance_Å": 5.15, "neighbours": 4, "spins": "parallel", "J_meV": 0.7}, {"pair": "V–Co", "distance_Å": 2.58, "neighbours": 8, "spins": "opposed", "J_meV": -21.7}, {"pair": "V–Co", "distance_Å": 4.45, "neighbours": 16, "spins": "opposed", "J_meV": -7.8}, {"pair": "V–V", "distance_Å": 3.62, "neighbours": 4, "spins": "parallel", "J_meV": -6.4}, {"pair": "V–V", "distance_Å": 3.67, "neighbours": 2, "spins": "parallel", "J_meV": -5.5}]}, "ground_state": {"method": "r²SCAN", "program": "dft", "energy_above_hull_meV_per_atom": 79, "magnetic_order": "ferrimagnetic"}, "notes_on_the_results": {"notes": ["In this calculation it is a metal. The moment on Ir (0.13 μB) counts as induced, and not as a spin. Induced moments are by Hirshfeld's partitioning.", "All of one atom's couplings add up to: V +289, Co +182 meV. In such a sum each counts as positive where it favours this order. The model fades them out between 12 and 24 Å, and each sum is of the faded ones, though the chief couplings are given whole. In the model, parallel spins lie 236 meV per spin above this order, with the structure held.", "In the model this order is stable against every small turn, so no spiral, canting or other order lies lower.", "Pairs with the small moments of V carry 61% of the couplings. Such moments change their size as they turn, which the model leaves out, so the temperatures are rough. Couplings that oppose this order cancel 36% of those that favour it. The Monte Carlo's figure is sensitive to errors in that share. In a ferrimagnet the Curie–Weiss temperature describes only the susceptibility far above the transition, and says little about the transition itself.", "The magnons are from linear spin-wave theory without anisotropy, and the stiffness D of ħω = Dq² is 1090 meV Å². That is an exchange stiffness A of 16 pJ/m. But the long waves depend too much on distant couplings for that to be given as a value. The higher magnons would be broadened by the electrons' spin flips.", "The response is on a k-mesh of 2,000 points, with a smearing of 0.1 eV.", "A metal's distant couplings converge slowly. In our test on 142 metals of up to 16 atoms, by the force theorem, a k-mesh 1.5 times as fine, with the couplings faded out by 36 Å, changed the mean-field temperature by a median 1%. It changed those stiffnesses and magnon speeds that we would give as values by a median 3%, and one in ten by over 14%, and it reversed the order's stability against small turns in 9 of the metals."]}, "run_times": {"this_property": ["r²SCAN single point (4 atoms, 288 k-points, spin-polarised, light settings): 6 s on 4 vCPUs (AMD EPYC).", "r²SCAN single point with exchange couplings (4 atoms, 2,000 k-points, spin-polarised): 7.8 min on 4 vCPUs (Intel Xeon).", "UppASD, classical Heisenberg Monte Carlo temperature scan with the model's ground state and spin waves (3 spins and 5,454 couplings per cell, supercells of some thousands of spins): 11 min on 4 vCPUs (AMD EPYC).", "Together these used 76 vCPU-minutes."]}}